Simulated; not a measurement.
{"formula": "La2O3", "space_group": "P-3m1", "property": "point defect", "of": {"defect": "Y on La's site"}, "method": {"name": "r²SCAN supercell at one k-point, searched from several starting structures in PBEsol, corrected for its size, and set against HSE06's band edges, with the energies of the states that are stable or nearly so from a larger supercell of 120 atoms", "program": "VASP 6.6.1, with our DFT code for the band edges and the permittivity, and pydefect 0.10.1 for the correction", "known_error": "This sort of defect wasn't checked systematically, but donors' levels deeper than 0.1 eV were 0.4 eV from measured ones on average, and anion vacancies' 0.6 eV; formation energies were 0.5 eV off for Schottky and Frenkel pairs, nearly all in halides, and a like calculation of neutral oxygen vacancies was 0.8 eV off; those tests had no larger supercell."}, "notes": ["Charges from +2 to −2 were calculated, in a supercell of 60 atoms whose images lie 10.0 Å apart. There, at one mean-value k-point, away from Γ, VASP relaxed 19 defect structures with PBEsol, and then, with r²SCAN, the best at each charge that the defect held. A relaxation stops, often at its first step in the second functional, once it is predicted to gain under 4 meV more in the first or 8 meV in the second, and that gain is counted. One that runs out of steps may have up to 50 meV left. The size correction (after Kumagai and Oba) uses a static permittivity of 26 to 27 by axis.", "The remaining notes are on the crystal's structure and ground state.", "The gap in r²SCAN is typically 20 to 30% too narrow, by our tests."], "caution": "Some of these results are doubtful; see the notes after them.", "structure": {"cell": {"a": 3.935, "c": 6.126}, "sites": [["La", "2d", "1/3", "2/3", 0.2461], ["O", "1a", 0, 0, 0], ["O", "2d", "1/3", "2/3", 0.6461]], "relaxed_in": "r²SCAN", "starting_structure": "a calculated one from the Materials Project"}, "values": {"host_band_gap_eV": 5.29, "stable_charges": [2, 0], "further_charges_may_be_stable": true, "transition_levels": [{"charges": "+2/0", "above_valence_band_eV": 0.81, "below_conduction_band_eV": 4.47}], "formation_energy_with_fermi_level_at_valence_band_top_eV": {"+2": -1.23, "0": 0.4}, "formation_energy_with_fermi_level_in_mid_gap_eV": 0.4, "growth_for_these_energies": {"favours_the_defect": "most", "chemical_potentials_from_elements_at_0_K_eV": {"Y": -0.47, "La": 0.0}, "in_equilibrium_with": ["solid Y₂O₃ from the Materials Project"]}}, "ground_state": {"method": "r²SCAN", "program": "our DFT code", "energy_above_hull_meV_per_atom": 0, "magnetic_order": "none"}, "notes_on_the_results": {"notes": ["Aligned by the mean electrostatic potential, HSE06's valence-band top lies 0.69 eV below r²SCAN's, and its conduction-band bottom 0.36 eV above r²SCAN's, whose gap is 4.24 eV with the supercell's settings. Unless it is said below, a deep level stays put while those edges move, so its depth changes by that edge's shift.", "With r²SCAN, VASP also relaxed the states that are stable or nearly so in a larger supercell, of 120 atoms whose images lie 13.6 Å apart, and corrected them likewise. That changed their energies by −0.12 eV at +2, +0.01 eV at +1 with the hole trapped, −0.01 eV at 0 and −0.04 eV at −2. The results include those changes, while the structures, the relaxation that follows a capture and any other state's energy are the first cell's. Counting from the valence-band top, the first cell alone gave (+2/0) at 0.76 eV.", "The level (+2/0) takes more than one electron at once (negative U), and there the charge +1 lies 0.20 eV higher with its hole self-trapped (and its self-interaction taken out).", "At a charge of 0, it has 7 O at 2.24 to 2.74 Å, where La had 7 O at 2.37 to 2.73 Å. At a charge of +2, it has 6 O at 2.18 to 2.40 Å, where La had 7 O at 2.37 to 2.73 Å (of which 1 O is now 3.08 Å away), and lies 0.3 Å off the site, and 2 O atoms have moved 0.8 to 0.9 Å off their sites.", "The following capture's numbers are only for information, and aren't settled, since one of its two states is never stable. At a charge of +1 the defect can capture an electron from the conduction-band bottom, which frees 4.67 eV. The atoms then move, by 3.5 amu^½ Å in mass-weighted distance, and give 0.95 eV to phonons, so the emission peaks at 3.72 eV. Of that relaxation, 0.35 eV is the correction for the cell's size, mostly for the ions' polarisation beyond it. The motion and its forces are only those within the cell. By the forces that set off that motion, the phonons' mean energy is 41 meV, and so the Huang–Rhys factor is 23. That makes the band 0.47 eV wide at half its height in the cold, and 0.57 eV at 300 K. The two states' parabolas cross 3.7 eV up, which is the classical barrier to capture without light. Any error in HSE06's gap passes into these energies. This capture is at the level (+1/0), 0.62 eV above the valence-band top and 4.67 eV below the conduction-band bottom. That isn't among the levels above, since the state at a charge of +1 misses being stable by 0.20 eV where it comes nearest. In that state the hole traps itself. 72% of its orbital is on one O, with 8% on another O nearby. The first O's 5 bonds to La, of 2.65 to 2.81 Å, lengthen by between 0.06 and 0.15 Å, and its bond to Y, of 2.71 Å, lengthens by 0.06 Å.", "Much of the conduction-band bottom lies on La, whose 4f levels r²SCAN misplaces, so the defect's levels are less sure than usual.", "These further numbers aren't settled. A state at a charge of −2 isn't counted, since a carrier is too loosely held for this method to be trusted on its energy. If it is counted, then by r²SCAN's own states, at +2, 0 and −2, without the trapped one, (0/−2) lies 0.00 eV below the conduction-band bottom. A carrier in a wide orbital is counted from its band edge there, and moves with it from r²SCAN to HSE06. The energy of so spread an electron depends on the cell. At its one k-point, the perfect crystal's lowest empty level lies 0.12 eV above the conduction-band bottom.", "With the Fermi level at the valence-band top, the formation energy is −0.22 eV at a charge of +1. By these runs that charge is never stable.", "O₂ is taken as no richer than at 1000 K and 1 bar, and all else is at 0 K. With the Fermi level less than 0.61 eV above the valence-band top its energy is below zero, so it would form until it had pushed the Fermi level back.", "By this method, but for the move of the valence-band top to HSE06's, the last hole at a charge of +2 is bound hardly more deeply, if at all, than one that traps itself in the perfect crystal, which gains 0.50 eV with its self-interaction avoided. So it may belong or pass to the host, and that charge may not be stable. An electron that might trap itself beside it wasn't sought. This Y has no valence electron left to give once the defect's charge is 0, so at +2 the further holes are on the host's atoms, some of which may have formed a new bond. Only the nearest neighbours are listed, so longer bonds may be left out. Where Y has a partly filled d shell, its levels are less sure, since r²SCAN misplaces such a shell. HSE06 often makes so wide a gap too narrow, by a few tenths of an eV or, in the widest, by over 2 eV, so levels may lie further from one edge or both than is given, and one just inside the true gap may be missed. The edges' error also passes into the formation energies of charged states, and of those with a shallow or localised carrier."]}, "run_times": {"this_property": ["Our DFT code, r²SCAN single point (5 atoms, 144 k-points): 5 s on 4 vCPUs (AMD EPYC).", "Our DFT code, HSE06 single point with band energies (5 atoms, 75 k-points, bands at 7 k-points): 27 s on 16 vCPUs (AMD EPYC).", "Our DFT code, r²SCAN single point with band energies (5 atoms, 288 k-points, bands at 4 k-points): 5 s on 4 vCPUs (AMD EPYC).", "Our DFT code, r²SCAN DFPT Γ-point phonons, permittivity and Born charges with their ground state (5 atoms, 144 k-points, further k-points of its own for the field's response): 17 s on 4 vCPUs (AMD EPYC).", "pydefect, finite-size charge corrections, 28 runs: 2 to 4 s each on 4 vCPUs, summing to 63 s.", "Its runs, timed or not, include those on the perfect crystal, and any on an element, but not those behind its hull of competing phases."]}}